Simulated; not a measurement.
{"material": "amorphous Ta₀.₇La₀.₃O₁.₆N₀.₄ on GaN", "family": "amorphous insulators on GaN and silicon carbide", "design": {"channel": "GaN", "host": "Ta", "guest": "La", "share": 0.3, "nitrogen": 0.2}, "what": "one periodic stack of amorphous Ta₀.₇La₀.₃O₁.₆N₀.₄ and GaN(0001), with two interfaces", "formula": "Ga120La10Ta23H18N135O59", "method": "Quenched from the melt with the learned potential PET-MAD, and partly relaxed in r²SCAN with the channel's inner planes held. The barriers use this stack's line-up, HSE06 edges for the channel, and dielectric-dependent PBE0 edges for the vibrating glass. The channel is two mirrored halves, whose backs are capped with hydrogen and face each other across a gap.", "check_against_measurements": {"summary": "Barriers for holes were compared with 18 photoemission values from three groups, mostly of simple oxides on GaN. A change of insulator within one group's values was 0.63 eV off, against 1.03 eV for predicting no change, but among the metal oxides alone it was hardly better than predicting no change. Barriers for electrons failed the same check (1.6 eV off, no better than no change), and oxynitrides, the interface's own dipole and the other properties are unchecked.", "properties": {"barrier for holes": {"bar": "missed, with an error in a change of 0.63 eV, where 0.5 was allowed and predicting no change gives 1.03", "least_change_taken_as_resolved": "0.65 eV"}}, "failed": {"barrier for electrons": "an error in a change of 1.63 eV, against a bar of 0.50 and 1.60 for predicting no change"}}, "known_limit": "Against 12 measured cases on GaN and SiC, ten of this method's conduction edges were within about 0.8 eV, as often high as low. MgO's was about 3 eV too low, and that of an oxide of Al and Ti 1.5 eV too high. So a change in the barrier for electrons between insulators was no better than predicting none.", "caveats": ["By our own rule, a cell is partly crystallised if its cations' strongest Bragg peak is over half a perfect crystal's. Glassy ones have 0.15 to 0.4 of it, and some lie between.", "The hybrid's gaps of these glasses can miss those of real films by about 2 eV either way. Silica's is 9.9 eV against a measured 8.9 (Afanas'ev and Stesmans, 2000), and MgO's barriers on GaN are 2.3 eV for holes and 0.1 for electrons, against a measured 1.2 and 2.8 (Supardan and colleagues, 2019)."], "against_photoemission": "This very pair wasn't compared. In the check's Ta₂O₅ on GaN, the insulator's conduction edge over the channel's valence edge is 0.78 eV above one group's measured value, and the barrier for holes is 0.44 eV above one group's measured value. Nitrogen moves the valence edge, and this design may miss by another amount.", "quench_ps": 13.8, "partly_crystallised": false, "strongest_bragg_peak_of_the_cations": 0.243, "barriers_ev": {"electrons": 1.151, "holes": -0.054}, "r2scan_gap_at_one_k_point_ev": 1.933, "largest_force_left_ev_angstrom": 0.216, "structure_from_learned_potential": {"lattice_angstrom": [[9.567, 5.524, 0.0], [-9.567, 5.524, 0.0], [0.0, 0.0, 46.474]], "sites_fractional": [["Ga", 0.9968, 0.502, 0.5967], ["Ga", 0.1689, 0.8433, 0.6031], ["Ga", 0.0009, 0.0064, 0.6076], ["Ga", 0.1664, 0.3363, 0.6048], ["Ga", 0.3311, 0.6735, 0.602], ["Ga", 0.3321, 0.1726, 0.6043], ["Ga", 0.4952, 0.5031, 0.6035], ["Ga", 0.6655, 0.8375, 0.6018], ["Ga", 0.5035, 0.0052, 0.5998], ["Ga", 0.6606, 0.3321, 0.6054], ["Ga", 0.8288, 0.6699, 0.609], ["Ga", 0.83, 0.1715, 0.6042], ["N", 0.1631, 0.6715, 0.5897], ["N", 0.3357, 0.0087, 0.589], ["N", 0.1635, 0.1688, 0.59], ["N", 0.3287, 0.5041, 0.5899], ["N", 0.4991, 0.835, 0.5879], ["N", 0.4987, 0.3388, 0.5904], ["N", 0.6662, 0.6685, 0.5906], ["N", 0.8344, 0.0054, 0.5913], ["N", 0.668, 0.1739, 0.5884], ["N", 0.8291, 0.5035, 0.592], ["N", 0.9959, 0.8356, 0.5925], ["N", 0.0002, 0.3363, 0.5901], ["Ga", 0.1678, 0.6688, 0.5468], ["Ga", 0.3336, 0.002, 0.5474], ["Ga", 0.166, 0.1662, 0.5484], ["Ga", 0.3326, 0.4998, 0.5479], ["Ga", 0.5004, 0.8334, 0.5466], ["Ga", 0.4994, 0.3335, 0.5483], ["Ga", 0.6669, 0.6664, 0.5484], ["Ga", 0.8346, 0.0011, 0.5485], ["Ga", 0.6675, 0.1683, 0.5472], ["Ga", 0.8302, 0.5006, 0.5481], ["Ga", 0.9983, 0.8337, 0.5494], ["Ga", 0.0004, 0.3318, 0.5473], ["N", 0.0, 0.5, 0.5341], ["N", 0.1667, 0.8333, 0.5341], ["N", 0.0, 0.0, 0.5341], ["N", 0.1667, 0.3333, 0.5341], ["N", 0.3333, 0.6667, 0.5341], ["N", 0.3333, 0.1667, 0.5341], ["N", 0.5, 0.5, 0.5341], ["N", 0.6667, 0.8333, 0.5341], ["N", 0.5, 0.0, 0.5341], ["N", 0.6667, 0.3333, 0.5341], ["N", 0.8333, 0.6667, 0.5341], ["N", 0.8333, 0.1667, 0.5341], ["Ga", 0.0, 0.5, 0.492], ["Ga", 0.1667, 0.8333, 0.492], ["Ga", 0.0, 0.0, 0.492], ["Ga", 0.1667, 0.3333, 0.492], ["Ga", 0.3333, 0.6667, 0.492], ["Ga", 0.3333, 0.1667, 0.492], ["Ga", 0.5, 0.5, 0.492], ["Ga", 0.6667, 0.8333, 0.492], ["Ga", 0.5, 0.0, 0.492], ["Ga", 0.6667, 0.3333, 0.492], ["Ga", 0.8333, 0.6667, 0.492], ["Ga", 0.8333, 0.1667, 0.492], ["N", 0.1667, 0.6667, 0.4782], ["N", 0.3333, 1.0, 0.4782], ["N", 0.1667, 0.1667, 0.4782], ["N", 0.3333, 0.5, 0.4782], ["N", 0.5, 0.8333, 0.4782], ["N", 0.5, 0.3333, 0.4782], ["N", 0.6667, 0.6667, 0.4782], ["N", 0.8333, 1.0, 0.4782], ["N", 0.6667, 0.1667, 0.4782], ["N", 0.8333, 0.5, 0.4782], ["N", 0.0, 0.8333, 0.4782], ["N", 1.0, 0.3333, 0.4782], ["Ga", 0.1667, 0.6667, 0.4361], ["Ga", 0.3333, 1.0, 0.4361], ["Ga", 0.1667, 0.1667, 0.4361], ["Ga", 0.3333, 0.5, 0.4361], ["Ga", 0.5, 0.8333, 0.4361], ["Ga", 0.5, 0.3333, 0.4361], ["Ga", 0.6667, 0.6667, 0.4361], ["Ga", 0.8333, 1.0, 0.4361], ["Ga", 0.6667, 0.1667, 0.4361], ["Ga", 0.8333, 0.5, 0.4361], ["Ga", 0.0, 0.8333, 0.4361], ["Ga", 1.0, 0.3333, 0.4361], ["N", 0.0, 0.5, 0.4223], ["N", 0.1667, 0.8333, 0.4223], ["N", 0.0, 0.0, 0.4223], ["N", 0.1667, 0.3333, 0.4223], ["N", 0.3333, 0.6667, 0.4223], ["N", 0.3333, 0.1667, 0.4223], ["N", 0.5, 0.5, 0.4223], ["N", 0.6667, 0.8333, 0.4223], ["N", 0.5, 0.0, 0.4223], ["N", 0.6667, 0.3333, 0.4223], ["N", 0.8333, 0.6667, 0.4223], ["N", 0.8333, 0.1667, 0.4223], ["Ga", 0.0, 0.5, 0.3802], ["Ga", 0.1667, 0.8333, 0.3802], ["Ga", 0.0, 0.0, 0.3802], ["Ga", 0.1667, 0.3333, 0.3802], ["Ga", 0.3333, 0.6667, 0.3802], ["Ga", 0.3333, 0.1667, 0.3802], ["Ga", 0.5, 0.5, 0.3802], ["Ga", 0.6667, 0.8333, 0.3802], ["Ga", 0.5, 0.0, 0.3802], ["Ga", 0.6667, 0.3333, 0.3802], ["Ga", 0.8333, 0.6667, 0.3802], ["Ga", 0.8333, 0.1667, 0.3802], ["N", 0.1667, 0.6667, 0.3664], ["N", 0.3333, 1.0, 0.3664], ["N", 0.1667, 0.1667, 0.3664], ["N", 0.3333, 0.5, 0.3664], ["N", 0.5, 0.8333, 0.3664], ["N", 0.5, 0.3333, 0.3664], ["N", 0.6667, 0.6667, 0.3664], ["N", 0.8333, 1.0, 0.3664], ["N", 0.6667, 0.1667, 0.3664], ["N", 0.8333, 0.5, 0.3664], ["N", 0.0, 0.8333, 0.3664], ["N", 1.0, 0.3333, 0.3664], ["H", 0.3333, 1.0, 0.3445], ["H", 0.1667, 0.1667, 0.3445], ["H", 0.3333, 0.5, 0.3445], ["H", 0.5, 0.8333, 0.3445], ["H", 0.6667, 0.6667, 0.3445], ["H", 0.6667, 0.1667, 0.3445], ["H", 0.8333, 0.5, 0.3445], ["H", 0.0, 0.8333, 0.3445], ["H", 1.0, 0.3333, 0.3445], ["Ga", 0.0036, 0.4971, 0.0017], ["Ga", 0.1708, 0.8303, 0.0004], ["Ga", 0.9999, 0.9956, 0.999], ["Ga", 0.1659, 0.3288, 0.0008], ["Ga", 0.3376, 0.6714, 0.0021], ["Ga", 0.3319, 0.1629, 0.0002], ["Ga", 0.4998, 0.4974, 0.9995], ["Ga", 0.6637, 0.8301, 0.9981], ["Ga", 0.502, 0.0018, 0.999], ["Ga", 0.6681, 0.333, 0.0006], ["Ga", 0.84, 0.6674, 0.9986], ["Ga", 0.8347, 0.1662, 0.0009], ["N", 0.1681, 0.6643, 0.0154], ["N", 0.3355, 0.9987, 0.0135], ["N", 0.1646, 0.1612, 0.0143], ["N", 0.3343, 0.4988, 0.0132], ["N", 0.5053, 0.8386, 0.0142], ["N", 0.4996, 0.332, 0.013], ["N", 0.6694, 0.6646, 0.012], ["N", 0.8326, 0.996, 0.0121], ["N", 0.6681, 0.1671, 0.0141], ["N", 0.8362, 0.5003, 0.0131], ["N", 0.0025, 0.8321, 0.0134], ["N", 0.0006, 0.3296, 0.0145], ["Ga", 0.1669, 0.6667, 0.0567], ["Ga", 0.3339, 0.9997, 0.0557], ["Ga", 0.1661, 0.1654, 0.056], ["Ga", 0.3335, 0.4996, 0.0558], ["Ga", 0.5015, 0.835, 0.056], ["Ga", 0.4998, 0.3332, 0.0557], ["Ga", 0.6674, 0.6668, 0.0551], ["Ga", 0.8333, 0.9991, 0.0552], ["Ga", 0.6665, 0.1664, 0.056], ["Ga", 0.8338, 0.5005, 0.0557], ["Ga", 0.0003, 0.8333, 0.0556], ["Ga", 0.0001, 0.3327, 0.0564], ["N", 0.0, 0.5, 0.0697], ["N", 0.1667, 0.8333, 0.0697], ["N", 0.0, 0.0, 0.0697], ["N", 0.1667, 0.3333, 0.0697], ["N", 0.3333, 0.6667, 0.0697], ["N", 0.3333, 0.1667, 0.0697], ["N", 0.5, 0.5, 0.0697], ["N", 0.6667, 0.8333, 0.0697], ["N", 0.5, 0.0, 0.0697], ["N", 0.6667, 0.3333, 0.0697], ["N", 0.8333, 0.6667, 0.0697], ["N", 0.8333, 0.1667, 0.0697], ["Ga", 0.0, 0.5, 0.1118], ["Ga", 0.1667, 0.8333, 0.1118], ["Ga", 0.0, 0.0, 0.1118], ["Ga", 0.1667, 0.3333, 0.1118], ["Ga", 0.3333, 0.6667, 0.1118], ["Ga", 0.3333, 0.1667, 0.1118], ["Ga", 0.5, 0.5, 0.1118], ["Ga", 0.6667, 0.8333, 0.1118], ["Ga", 0.5, 0.0, 0.1118], ["Ga", 0.6667, 0.3333, 0.1118], ["Ga", 0.8333, 0.6667, 0.1118], ["Ga", 0.8333, 0.1667, 0.1118], ["N", 0.1667, 0.6667, 0.1255], ["N", 0.3333, 1.0, 0.1255], ["N", 0.1667, 0.1667, 0.1255], ["N", 0.3333, 0.5, 0.1255], ["N", 0.5, 0.8333, 0.1255], ["N", 0.5, 0.3333, 0.1255], ["N", 0.6667, 0.6667, 0.1255], ["N", 0.8333, 1.0, 0.1255], ["N", 0.6667, 0.1667, 0.1255], ["N", 0.8333, 0.5, 0.1255], ["N", 0.0, 0.8333, 0.1255], ["N", 1.0, 0.3333, 0.1255], ["Ga", 0.1667, 0.6667, 0.1677], ["Ga", 0.3333, 1.0, 0.1677], ["Ga", 0.1667, 0.1667, 0.1677], ["Ga", 0.3333, 0.5, 0.1677], ["Ga", 0.5, 0.8333, 0.1677], ["Ga", 0.5, 0.3333, 0.1677], ["Ga", 0.6667, 0.6667, 0.1677], ["Ga", 0.8333, 1.0, 0.1677], ["Ga", 0.6667, 0.1667, 0.1677], ["Ga", 0.8333, 0.5, 0.1677], ["Ga", 0.0, 0.8333, 0.1677], ["Ga", 1.0, 0.3333, 0.1677], ["N", 0.0, 0.5, 0.1814], ["N", 0.1667, 0.8333, 0.1814], ["N", 0.0, 0.0, 0.1814], ["N", 0.1667, 0.3333, 0.1814], ["N", 0.3333, 0.6667, 0.1814], ["N", 0.3333, 0.1667, 0.1814], ["N", 0.5, 0.5, 0.1814], ["N", 0.6667, 0.8333, 0.1814], ["N", 0.5, 0.0, 0.1814], ["N", 0.6667, 0.3333, 0.1814], ["N", 0.8333, 0.6667, 0.1814], ["N", 0.8333, 0.1667, 0.1814], ["Ga", 0.0, 0.5, 0.2235], ["Ga", 0.1667, 0.8333, 0.2235], ["Ga", 0.0, 0.0, 0.2235], ["Ga", 0.1667, 0.3333, 0.2235], ["Ga", 0.3333, 0.6667, 0.2235], ["Ga", 0.3333, 0.1667, 0.2235], ["Ga", 0.5, 0.5, 0.2235], ["Ga", 0.6667, 0.8333, 0.2235], ["Ga", 0.5, 0.0, 0.2235], ["Ga", 0.6667, 0.3333, 0.2235], ["Ga", 0.8333, 0.6667, 0.2235], ["Ga", 0.8333, 0.1667, 0.2235], ["N", 0.1667, 0.6667, 0.2373], ["N", 0.3333, 1.0, 0.2373], ["N", 0.1667, 0.1667, 0.2373], ["N", 0.3333, 0.5, 0.2373], ["N", 0.5, 0.8333, 0.2373], ["N", 0.5, 0.3333, 0.2373], ["N", 0.6667, 0.6667, 0.2373], ["N", 0.8333, 1.0, 0.2373], ["N", 0.6667, 0.1667, 0.2373], ["N", 0.8333, 0.5, 0.2373], ["N", 0.0, 0.8333, 0.2373], ["N", 1.0, 0.3333, 0.2373], ["H", 0.3333, 1.0, 0.2593], ["H", 0.1667, 0.1667, 0.2593], ["H", 0.3333, 0.5, 0.2593], ["H", 0.5, 0.8333, 0.2593], ["H", 0.6667, 0.6667, 0.2593], ["H", 0.6667, 0.1667, 0.2593], ["H", 0.8333, 0.5, 0.2593], ["H", 0.0, 0.8333, 0.2593], ["H", 1.0, 0.3333, 0.2593], ["O", 0.0548, 0.4207, 0.8713], ["La", 0.206, 0.0882, 0.8677], ["O", 0.8268, 0.3776, 0.806], ["La", 0.1779, 0.6601, 0.8581], ["N", 0.2498, 0.0792, 0.7558], ["O", 0.4999, 0.5062, 0.9575], ["O", 0.1073, 0.6516, 0.813], ["La", 0.678, 0.4749, 0.8049], ["N", 0.869, 0.6422, 0.7752], ["O", 0.1407, 0.2614, 0.7057], ["Ta", 0.4939, 0.6841, 0.6613], ["N", 0.5452, 0.9998, 0.7957], ["O", 0.6206, 0.626, 0.7746], ["N", 0.3548, 0.7, 0.9618], ["N", 0.1637, 0.8007, 0.9602], ["O", 0.4727, 0.5206, 0.6432], ["O", 0.0801, 0.6802, 0.9121], ["Ta", 0.0375, 0.8062, 0.9346], ["N", 0.4368, 0.7924, 0.6927], ["Ta", 0.1666, 0.9327, 0.7243], ["La", 0.4822, 0.7364, 0.7934], ["La", 0.8217, 0.2324, 0.8721], ["O", 0.7608, 0.333, 0.6939], ["N", 0.1194, 0.1326, 0.8122], ["O", 0.2239, 0.874, 0.6406], ["Ta", 0.2662, 0.7101, 0.7236], ["N", 0.8878, 0.9414, 0.8614], ["Ta", 0.0298, 0.6222, 0.7764], ["Ta", 0.8806, 0.973, 0.8202], ["O", 0.0364, 0.4904, 0.9623], ["La", 0.6933, 0.5027, 0.9255], ["Ta", 0.6821, 0.1769, 0.94], ["O", 0.5312, 0.9999, 0.6388], ["O", 0.3187, 0.1954, 0.6434], ["O", 0.2994, 0.5286, 0.8145], ["Ta", 0.7398, 0.1896, 0.7954], ["La", 0.9459, 0.3183, 0.7198], ["O", 0.147, 0.5482, 0.7061], ["O", 0.8625, 0.6755, 0.9575], ["O", 0.0005, 0.9798, 0.9576], ["O", 0.7035, 0.837, 0.8135], ["N", 0.7283, 0.0662, 0.6957], ["O", 0.4318, 0.3543, 0.8141], ["O", 0.1301, 0.9851, 0.9141], ["O", 0.8166, 0.2024, 0.6421], ["O", 0.5235, 0.0442, 0.9593], ["Ta", 0.3696, 0.8989, 0.6646], ["O", 0.6367, 0.312, 0.6445], ["O", 0.0112, 0.4689, 0.7572], ["O", 0.7784, 0.5971, 0.849], ["O", 0.2253, 0.3183, 0.8545], ["O", 0.6831, 0.8524, 0.741], ["Ta", 0.4511, 0.0038, 0.8357], ["O", 0.6388, 0.8066, 0.9582], ["O", 0.0934, 0.8165, 0.8656], ["N", 0.014, 0.0265, 0.6488], ["O", 0.3084, 0.1578, 0.9608], ["Ta", 0.1791, 0.6275, 0.9413], ["O", 0.8532, 0.1335, 0.8195], ["O", 0.9897, 0.8575, 0.8212], ["Ta", 0.1285, 0.9898, 0.7936], ["O", 0.6771, 0.3377, 0.9605], ["Ta", 0.6753, 0.1757, 0.6688], ["O", 0.5882, 0.242, 0.776], ["O", 0.4745, 0.0754, 0.6826], ["O", 0.8657, 0.7382, 0.9038], ["O", 0.8224, 0.1708, 0.9606], ["Ta", 0.4384, 0.0604, 0.7722], ["Ta", 0.7867, 0.739, 0.7548], ["O", 0.3453, 0.7091, 0.6416], ["O", 0.4084, 0.82, 0.842], ["O", 0.362, 0.6699, 0.7504], ["O", 0.592, 0.6652, 0.691], ["Ta", 0.908, 0.7722, 0.8625], ["O", 0.9316, 0.9267, 0.7758], ["N", 0.3055, 0.0029, 0.8087], ["O", 0.6379, 0.1635, 0.8399], ["O", 0.2221, 0.841, 0.696], ["O", 0.6508, 0.8223, 0.6425], ["O", 0.5891, 0.6936, 0.9079], ["O", 0.2475, 0.3317, 0.7676], ["Ta", 0.172, 0.1642, 0.9386], ["O", 0.8061, 0.1797, 0.7599], ["N", 0.2714, 0.5488, 0.9147], ["O", 0.3875, 0.0547, 0.8682], ["La", 0.8362, 0.8429, 0.68], ["O", 0.2953, 0.2796, 0.9078], ["Ta", 0.1695, 0.1829, 0.6649], ["Ta", 0.2702, 0.253, 0.7329], ["La", 0.6388, 0.4668, 0.6836], ["O", 0.2322, 0.1002, 0.6998], ["O", 0.4437, 0.3629, 0.7194], ["Ta", 0.1707, 0.3609, 0.8914], ["O", 0.1613, 0.3275, 0.6444], ["O", 0.1537, 0.2912, 0.9619], ["O", 0.729, 0.319, 0.9081], ["O", 0.7732, 0.6509, 0.7194], ["O", 0.9858, 0.8895, 0.7215], ["O", 0.806, 0.6618, 0.6486], ["N", 0.0259, 0.1936, 0.906], ["La", 0.8017, 0.9315, 0.9194], ["Ta", 0.4657, 0.6387, 0.9385], ["N", 0.4581, 0.9699, 0.7389], ["Ta", 0.5909, 0.9292, 0.7201], ["Ta", 0.267, 0.348, 0.8111], ["N", 0.1581, 0.779, 0.7508], ["O", 0.6968, 0.0653, 0.9088]]}, "structure_after_r2scan": {"lattice_angstrom": [[9.567, 5.524, 0.0], [-9.567, 5.524, 0.0], [0.0, 0.0, 46.474]], "sites_fractional": [["Ga", 0.9961, 0.4989, 0.5976], ["Ga", 0.1657, 0.8374, 0.6038], ["Ga", 0.9985, 0.0017, 0.6072], ["Ga", 0.1652, 0.3316, 0.6056], ["Ga", 0.3307, 0.6698, 0.6009], ["Ga", 0.3306, 0.1675, 0.6044], ["Ga", 0.4952, 0.4995, 0.6052], ["Ga", 0.663, 0.833, 0.602], ["Ga", 0.5008, 0.0, 0.6009], ["Ga", 0.6588, 0.3261, 0.6066], ["Ga", 0.8266, 0.6653, 0.609], ["Ga", 0.8271, 0.1656, 0.6054], ["N", 0.1619, 0.6675, 0.5892], ["N", 0.333, 0.0029, 0.5895], ["N", 0.1629, 0.1655, 0.59], ["N", 0.329, 0.4994, 0.5904], ["N", 0.4986, 0.8328, 0.5875], ["N", 0.498, 0.3354, 0.5911], ["N", 0.6639, 0.6642, 0.5908], ["N", 0.8322, 0.0012, 0.5912], ["N", 0.6659, 0.1689, 0.589], ["N", 0.8273, 0.4987, 0.5923], ["N", 0.994, 0.8311, 0.5923], ["N", 0.9979, 0.3317, 0.591], ["Ga", 0.1672, 0.6683, 0.5469], ["Ga", 0.3334, 0.0012, 0.5478], ["Ga", 0.1659, 0.1658, 0.5485], ["Ga", 0.333, 0.4989, 0.5483], ["Ga", 0.5007, 0.8338, 0.5466], ["Ga", 0.4995, 0.3335, 0.5488], ["Ga", 0.6664, 0.6657, 0.5487], ["Ga", 0.8341, 0.0006, 0.5487], ["Ga", 0.6671, 0.1677, 0.5478], ["Ga", 0.8299, 0.5001, 0.5485], ["Ga", 0.9981, 0.8331, 0.5495], ["Ga", 0.0001, 0.3311, 0.5479], ["N", 0.0, 0.5, 0.5341], ["N", 0.1667, 0.8333, 0.5341], ["N", 0.0, 0.0, 0.5341], ["N", 0.1667, 0.3333, 0.5341], ["N", 0.3333, 0.6667, 0.5341], ["N", 0.3333, 0.1667, 0.5341], ["N", 0.5, 0.5, 0.5341], ["N", 0.6667, 0.8333, 0.5341], ["N", 0.5, 0.0, 0.5341], ["N", 0.6667, 0.3333, 0.5341], ["N", 0.8333, 0.6667, 0.5341], ["N", 0.8333, 0.1667, 0.5341], ["Ga", 0.0, 0.5, 0.492], ["Ga", 0.1667, 0.8333, 0.492], ["Ga", 0.0, 0.0, 0.492], ["Ga", 0.1667, 0.3333, 0.492], ["Ga", 0.3333, 0.6667, 0.492], ["Ga", 0.3333, 0.1667, 0.492], ["Ga", 0.5, 0.5, 0.492], ["Ga", 0.6667, 0.8333, 0.492], ["Ga", 0.5, 0.0, 0.492], ["Ga", 0.6667, 0.3333, 0.492], ["Ga", 0.8333, 0.6667, 0.492], ["Ga", 0.8333, 0.1667, 0.492], ["N", 0.1667, 0.6667, 0.4782], ["N", 0.3333, 1.0, 0.4782], ["N", 0.1667, 0.1667, 0.4782], ["N", 0.3333, 0.5, 0.4782], ["N", 0.5, 0.8333, 0.4782], ["N", 0.5, 0.3333, 0.4782], ["N", 0.6667, 0.6667, 0.4782], ["N", 0.8333, 1.0, 0.4782], ["N", 0.6667, 0.1667, 0.4782], ["N", 0.8333, 0.5, 0.4782], ["N", 0.0, 0.8333, 0.4782], ["N", 1.0, 0.3333, 0.4782], ["Ga", 0.1667, 0.6667, 0.4361], ["Ga", 0.3333, 1.0, 0.4361], ["Ga", 0.1667, 0.1667, 0.4361], ["Ga", 0.3333, 0.5, 0.4361], ["Ga", 0.5, 0.8333, 0.4361], ["Ga", 0.5, 0.3333, 0.4361], ["Ga", 0.6667, 0.6667, 0.4361], ["Ga", 0.8333, 1.0, 0.4361], ["Ga", 0.6667, 0.1667, 0.4361], ["Ga", 0.8333, 0.5, 0.4361], ["Ga", 0.0, 0.8333, 0.4361], ["Ga", 1.0, 0.3333, 0.4361], ["N", 0.0, 0.5, 0.4223], ["N", 0.1667, 0.8333, 0.4223], ["N", 0.0, 0.0, 0.4223], ["N", 0.1667, 0.3333, 0.4223], ["N", 0.3333, 0.6667, 0.4223], ["N", 0.3333, 0.1667, 0.4223], ["N", 0.5, 0.5, 0.4223], ["N", 0.6667, 0.8333, 0.4223], ["N", 0.5, 0.0, 0.4223], ["N", 0.6667, 0.3333, 0.4223], ["N", 0.8333, 0.6667, 0.4223], ["N", 0.8333, 0.1667, 0.4223], ["Ga", 0.0, 0.5, 0.3802], ["Ga", 0.1667, 0.8333, 0.3802], ["Ga", 0.0, 0.0, 0.3802], ["Ga", 0.1667, 0.3333, 0.3802], ["Ga", 0.3333, 0.6667, 0.3802], ["Ga", 0.3333, 0.1667, 0.3802], ["Ga", 0.5, 0.5, 0.3802], ["Ga", 0.6667, 0.8333, 0.3802], ["Ga", 0.5, 0.0, 0.3802], ["Ga", 0.6667, 0.3333, 0.3802], ["Ga", 0.8333, 0.6667, 0.3802], ["Ga", 0.8333, 0.1667, 0.3802], ["N", 0.1667, 0.6667, 0.3664], ["N", 0.3333, 1.0, 0.3664], ["N", 0.1667, 0.1667, 0.3664], ["N", 0.3333, 0.5, 0.3664], ["N", 0.5, 0.8333, 0.3664], ["N", 0.5, 0.3333, 0.3664], ["N", 0.6667, 0.6667, 0.3664], ["N", 0.8333, 1.0, 0.3664], ["N", 0.6667, 0.1667, 0.3664], ["N", 0.8333, 0.5, 0.3664], ["N", 0.0, 0.8333, 0.3664], ["N", 1.0, 0.3333, 0.3664], ["H", 0.3333, 1.0, 0.3445], ["H", 0.1667, 0.1667, 0.3445], ["H", 0.3333, 0.5, 0.3445], ["H", 0.5, 0.8333, 0.3445], ["H", 0.6667, 0.6667, 0.3445], ["H", 0.6667, 0.1667, 0.3445], ["H", 0.8333, 0.5, 0.3445], ["H", 0.0, 0.8333, 0.3445], ["H", 1.0, 0.3333, 0.3445], ["Ga", 0.0057, 0.4985, 0.0013], ["Ga", 0.1722, 0.8313, 0.0], ["Ga", 0.0019, 0.9974, 0.9981], ["Ga", 0.1669, 0.3296, 0.0006], ["Ga", 0.3393, 0.673, 0.0017], ["Ga", 0.333, 0.1644, 0.9999], ["Ga", 0.501, 0.499, 0.9994], ["Ga", 0.665, 0.832, 0.9973], ["Ga", 0.5037, 0.0036, 0.9984], ["Ga", 0.6696, 0.3347, 0.9998], ["Ga", 0.8417, 0.6695, 0.9981], ["Ga", 0.8359, 0.1682, 0.0006], ["N", 0.1697, 0.6655, 0.0154], ["N", 0.3374, 0.0003, 0.0133], ["N", 0.1657, 0.162, 0.0143], ["N", 0.3355, 0.4998, 0.0133], ["N", 0.5074, 0.8406, 0.014], ["N", 0.5012, 0.3335, 0.0129], ["N", 0.671, 0.6667, 0.0118], ["N", 0.8343, 0.9978, 0.0117], ["N", 0.6694, 0.169, 0.014], ["N", 0.8381, 0.502, 0.0129], ["N", 0.0041, 0.834, 0.0132], ["N", 0.002, 0.3311, 0.0145], ["Ga", 0.167, 0.6668, 0.0565], ["Ga", 0.3342, 0.9999, 0.0554], ["Ga", 0.166, 0.1653, 0.0558], ["Ga", 0.3335, 0.4997, 0.0556], ["Ga", 0.5018, 0.8355, 0.0557], ["Ga", 0.4999, 0.3333, 0.0554], ["Ga", 0.6677, 0.6671, 0.0548], ["Ga", 0.8335, 0.9992, 0.0548], ["Ga", 0.6665, 0.1666, 0.0557], ["Ga", 0.834, 0.5008, 0.0554], ["Ga", 0.0005, 0.8337, 0.0553], ["Ga", 0.0002, 0.3329, 0.0562], ["N", 0.0, 0.5, 0.0697], ["N", 0.1667, 0.8333, 0.0697], ["N", 0.0, 0.0, 0.0697], ["N", 0.1667, 0.3333, 0.0697], ["N", 0.3333, 0.6667, 0.0697], ["N", 0.3333, 0.1667, 0.0697], ["N", 0.5, 0.5, 0.0697], ["N", 0.6667, 0.8333, 0.0697], ["N", 0.5, 0.0, 0.0697], ["N", 0.6667, 0.3333, 0.0697], ["N", 0.8333, 0.6667, 0.0697], ["N", 0.8333, 0.1667, 0.0697], ["Ga", 0.0, 0.5, 0.1118], ["Ga", 0.1667, 0.8333, 0.1118], ["Ga", 0.0, 0.0, 0.1118], ["Ga", 0.1667, 0.3333, 0.1118], ["Ga", 0.3333, 0.6667, 0.1118], ["Ga", 0.3333, 0.1667, 0.1118], ["Ga", 0.5, 0.5, 0.1118], ["Ga", 0.6667, 0.8333, 0.1118], ["Ga", 0.5, 0.0, 0.1118], ["Ga", 0.6667, 0.3333, 0.1118], ["Ga", 0.8333, 0.6667, 0.1118], ["Ga", 0.8333, 0.1667, 0.1118], ["N", 0.1667, 0.6667, 0.1255], ["N", 0.3333, 1.0, 0.1255], ["N", 0.1667, 0.1667, 0.1255], ["N", 0.3333, 0.5, 0.1255], ["N", 0.5, 0.8333, 0.1255], ["N", 0.5, 0.3333, 0.1255], ["N", 0.6667, 0.6667, 0.1255], ["N", 0.8333, 1.0, 0.1255], ["N", 0.6667, 0.1667, 0.1255], ["N", 0.8333, 0.5, 0.1255], ["N", 0.0, 0.8333, 0.1255], ["N", 1.0, 0.3333, 0.1255], ["Ga", 0.1667, 0.6667, 0.1677], ["Ga", 0.3333, 1.0, 0.1677], ["Ga", 0.1667, 0.1667, 0.1677], ["Ga", 0.3333, 0.5, 0.1677], ["Ga", 0.5, 0.8333, 0.1677], ["Ga", 0.5, 0.3333, 0.1677], ["Ga", 0.6667, 0.6667, 0.1677], ["Ga", 0.8333, 1.0, 0.1677], ["Ga", 0.6667, 0.1667, 0.1677], ["Ga", 0.8333, 0.5, 0.1677], ["Ga", 0.0, 0.8333, 0.1677], ["Ga", 1.0, 0.3333, 0.1677], ["N", 0.0, 0.5, 0.1814], ["N", 0.1667, 0.8333, 0.1814], ["N", 0.0, 0.0, 0.1814], ["N", 0.1667, 0.3333, 0.1814], ["N", 0.3333, 0.6667, 0.1814], ["N", 0.3333, 0.1667, 0.1814], ["N", 0.5, 0.5, 0.1814], ["N", 0.6667, 0.8333, 0.1814], ["N", 0.5, 0.0, 0.1814], ["N", 0.6667, 0.3333, 0.1814], ["N", 0.8333, 0.6667, 0.1814], ["N", 0.8333, 0.1667, 0.1814], ["Ga", 0.0, 0.5, 0.2235], ["Ga", 0.1667, 0.8333, 0.2235], ["Ga", 0.0, 0.0, 0.2235], ["Ga", 0.1667, 0.3333, 0.2235], ["Ga", 0.3333, 0.6667, 0.2235], ["Ga", 0.3333, 0.1667, 0.2235], ["Ga", 0.5, 0.5, 0.2235], ["Ga", 0.6667, 0.8333, 0.2235], ["Ga", 0.5, 0.0, 0.2235], ["Ga", 0.6667, 0.3333, 0.2235], ["Ga", 0.8333, 0.6667, 0.2235], ["Ga", 0.8333, 0.1667, 0.2235], ["N", 0.1667, 0.6667, 0.2373], ["N", 0.3333, 1.0, 0.2373], ["N", 0.1667, 0.1667, 0.2373], ["N", 0.3333, 0.5, 0.2373], ["N", 0.5, 0.8333, 0.2373], ["N", 0.5, 0.3333, 0.2373], ["N", 0.6667, 0.6667, 0.2373], ["N", 0.8333, 1.0, 0.2373], ["N", 0.6667, 0.1667, 0.2373], ["N", 0.8333, 0.5, 0.2373], ["N", 0.0, 0.8333, 0.2373], ["N", 1.0, 0.3333, 0.2373], ["H", 0.3333, 1.0, 0.2593], ["H", 0.1667, 0.1667, 0.2593], ["H", 0.3333, 0.5, 0.2593], ["H", 0.5, 0.8333, 0.2593], ["H", 0.6667, 0.6667, 0.2593], ["H", 0.6667, 0.1667, 0.2593], ["H", 0.8333, 0.5, 0.2593], ["H", 0.0, 0.8333, 0.2593], ["H", 1.0, 0.3333, 0.2593], ["O", 0.0609, 0.4281, 0.871], ["La", 0.2187, 0.0951, 0.8666], ["O", 0.8655, 0.3982, 0.7974], ["La", 0.1977, 0.6754, 0.8594], ["N", 0.2535, 0.0627, 0.755], ["O", 0.5022, 0.5095, 0.9578], ["O", 0.1151, 0.6535, 0.8135], ["La", 0.6797, 0.464, 0.8059], ["N", 0.8691, 0.6302, 0.7751], ["O", 0.1363, 0.2495, 0.7053], ["Ta", 0.4844, 0.677, 0.6616], ["N", 0.5651, 0.009, 0.7958], ["O", 0.6219, 0.6106, 0.777], ["N", 0.3581, 0.6991, 0.9618], ["N", 0.1675, 0.8017, 0.9602], ["O", 0.4772, 0.5128, 0.6459], ["O", 0.0899, 0.6863, 0.9119], ["Ta", 0.0444, 0.8131, 0.9342], ["N", 0.4006, 0.7621, 0.6909], ["Ta", 0.1502, 0.9034, 0.7265], ["La", 0.4916, 0.7345, 0.7885], ["La", 0.8277, 0.2425, 0.8712], ["O", 0.748, 0.3037, 0.6953], ["N", 0.1275, 0.1238, 0.8126], ["O", 0.2021, 0.8498, 0.6419], ["Ta", 0.223, 0.6643, 0.7244], ["N", 0.8949, 0.936, 0.8605], ["Ta", 0.016, 0.5884, 0.7798], ["Ta", 0.8836, 0.9674, 0.8186], ["O", 0.0401, 0.4931, 0.9621], ["La", 0.7021, 0.5103, 0.9237], ["Ta", 0.6861, 0.1808, 0.9392], ["O", 0.5163, 0.9881, 0.6398], ["O", 0.3149, 0.178, 0.6437], ["O", 0.3123, 0.5242, 0.8105], ["Ta", 0.7547, 0.1924, 0.7928], ["La", 0.9528, 0.3103, 0.7168], ["O", 0.1219, 0.5249, 0.6981], ["O", 0.8678, 0.681, 0.9573], ["O", 0.0035, 0.9813, 0.9569], ["O", 0.7038, 0.8349, 0.8136], ["N", 0.7018, 0.0228, 0.6957], ["O", 0.4345, 0.3406, 0.8146], ["O", 0.1406, 0.9933, 0.9142], ["O", 0.8043, 0.176, 0.6438], ["O", 0.5296, 0.047, 0.959], ["Ta", 0.3518, 0.8804, 0.666], ["O", 0.6351, 0.2994, 0.6453], ["O", 0.0721, 0.498, 0.7512], ["O", 0.7904, 0.5901, 0.8497], ["O", 0.2309, 0.3218, 0.8533], ["O", 0.6745, 0.8354, 0.7463], ["Ta", 0.47, 0.0221, 0.8343], ["O", 0.642, 0.8101, 0.9574], ["O", 0.1105, 0.8273, 0.866], ["N", 0.0091, 0.0159, 0.6482], ["O", 0.3099, 0.1601, 0.9608], ["Ta", 0.1834, 0.6291, 0.941], ["O", 0.8587, 0.1317, 0.8185], ["O", 0.9947, 0.8471, 0.8208], ["Ta", 0.1371, 0.9812, 0.7937], ["O", 0.6789, 0.3408, 0.9599], ["Ta", 0.6597, 0.1428, 0.6706], ["O", 0.6038, 0.2403, 0.7727], ["O", 0.4593, 0.0571, 0.6842], ["O", 0.8802, 0.7432, 0.9032], ["O", 0.8259, 0.1793, 0.9606], ["Ta", 0.4509, 0.0553, 0.7702], ["Ta", 0.7845, 0.7239, 0.755], ["O", 0.3445, 0.7021, 0.64], ["O", 0.4245, 0.8426, 0.8451], ["O", 0.3667, 0.658, 0.744], ["O", 0.5935, 0.7062, 0.6943], ["Ta", 0.9211, 0.7722, 0.8609], ["O", 0.931, 0.9173, 0.777], ["N", 0.3179, 0.9999, 0.808], ["O", 0.6607, 0.2022, 0.8352], ["O", 0.2052, 0.8154, 0.6979], ["O", 0.6422, 0.8121, 0.6419], ["O", 0.5992, 0.6882, 0.9079], ["O", 0.2513, 0.3137, 0.7663], ["Ta", 0.1781, 0.1711, 0.9375], ["O", 0.8349, 0.1865, 0.7592], ["N", 0.2787, 0.5534, 0.9139], ["O", 0.417, 0.089, 0.8663], ["La", 0.8341, 0.8349, 0.6797], ["O", 0.3049, 0.2924, 0.9081], ["Ta", 0.1663, 0.1675, 0.6648], ["Ta", 0.2664, 0.2326, 0.7312], ["La", 0.6398, 0.4473, 0.6839], ["O", 0.2078, 0.0743, 0.6999], ["O", 0.4371, 0.3419, 0.7161], ["Ta", 0.1767, 0.365, 0.89], ["O", 0.1626, 0.3173, 0.6449], ["O", 0.1545, 0.2916, 0.9621], ["O", 0.7357, 0.3258, 0.9075], ["O", 0.7498, 0.6275, 0.7195], ["O", 0.9669, 0.8613, 0.724], ["O", 0.8009, 0.6534, 0.6486], ["N", 0.0344, 0.197, 0.9056], ["La", 0.8075, 0.9324, 0.9168], ["Ta", 0.471, 0.6405, 0.9379], ["N", 0.4633, 0.9452, 0.7405], ["Ta", 0.566, 0.8729, 0.719], ["Ta", 0.2738, 0.3409, 0.8093], ["N", 0.1404, 0.7586, 0.7523], ["O", 0.7046, 0.0718, 0.9079]]}, "definitions": "The barrier for holes is the channel's valence edge less the insulator's, and that for electrons is the insulator's conduction edge less the channel's. By our own rule, the glass's valence edge passes over one filled level for every 20 anions, which in oxides usually puts it 0.2 to 0.7 eV under the highest, and with nitrogen can put it further. Its conduction edge passes over up to as many empty levels that are spread over fewer than ten atoms.", "run_times": ["r²SCAN and HSE06 on the channel's crystal (4 atoms): 11 s on 16 vCPUs (Intel Xeon).", "melt, quench and vibrations of the glass with PET-MAD, 6 runs (99 atoms): 1,516 to 1,708 s each on 4 vCPUs (AMD EPYC).", "r²SCAN relaxation of the glass in the DFT code, 6 runs (99 atoms): 224 to 492 s each on 16 vCPUs (AMD EPYC, Intel Xeon).", "levels of the glass in the DFT code, once with HSE06 and twice with dielectric-dependent PBE0, 6 runs (99 atoms): 242 to 679 s each on 16 vCPUs (AMD EPYC, Intel Xeon).", "melt and quench of the insulator on the channel with PET-MAD, 10 runs (275 atoms): 923 to 1,655 s each on 16 vCPUs (AMD EPYC, Intel Xeon).", "r²SCAN relaxation of the stack in the DFT code, 10 runs (365 atoms): 432 to 1,088 s each on 16 vCPUs (Intel Xeon)."]}